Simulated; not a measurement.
{"formula": "Zn2Sn2AsP3", "space_group": "C2", "property": "lattice thermal conductivity", "of": {"temperature_K": 300}, "method": {"name": "the phonons' Boltzmann equation with three-phonon, four-phonon and isotope scattering, and wave-like tunnelling between branches, on forces from r²SCAN", "program": "The DFT code, phono3py 4.13 and FourPhonon 1.3, with our own scripts for the force constants", "known_error": "In our test of r²SCAN near 300 K on 44 crystals that are bonded in three dimensions, it lay typically 13% above single crystals' measured values and 50% above polycrystals', and one in ten was off by a factor of 2."}, "notes": ["As and P are ordered here on sites with like surroundings, over which a real sample may mix them at random. The conductivity is the ordered model's. Scattering by disorder is left out, so the disordered alloy's may be several times lower, above all where it mixes unlike masses.", "The conductivity is a mean over directions, for the perfect lattice as it is at 0 K, whether or not that survives to this temperature.", "The force constants were fitted to the forces in 178 randomly displaced supercells, with Born charges found by perturbation theory with r²SCAN.", "The strongest bonds set the cubic forces' share, which says little of a loosely held atom.", "The carriers' medians are weighted by the heat that each mode carries, and that of the free path needn't be the product of the other two. These medians follow whichever modes still carry the heat, so more scattering can raise them.", "Branches are counted from the lowest at each wavevector.", "The phonons' mesh has 1,210 wavevectors, and a listed mode's share of the heat is that of all its equivalent wavevectors together. The modes nearest Γ also stand for the longer waves that the mesh misses, so their shares, and those of the lowest frequencies, depend on the mesh.", "The grains' walls are taken to scatter every phonon.", "Wavevectors q are in the reciprocal axes of the conventional cell.", "The values leave out spin–orbit coupling."], "values": {"conductivity_W_per_m_K": 26, "conductivity_by_axis_W_per_m_K": {"a": 26, "b": 24, "c": 26}, "principal_conductivities_W_per_m_K": [24, 25, 27], "isotopically_pure_conductivity_W_per_m_K": 27, "conductivity_in_100_nm_grains_W_per_m_K": 7.5, "lattice_thermal_diffusivity_mm2_per_s": 16, "isochoric_heat_capacity_MJ_per_m3_K": 1.62, "heat_carriers": {"median_free_path_nm": 510, "median_speed_km_per_s": 2.8, "median_lifetime_ps": 170, "percent_of_heat_capacity_that_carries_half_the_heat": 0.62}, "frequency_below_which_heat_is_carried_cm-1": {"50%": 43, "90%": 94}, "percent_of_heat_by_frequency_cm-1": {"0 to 20": 11, "20 to 40": 33, "40 to 60": 30, "60 to 80": 13, "80 to 100": 5, "100 to 120": 4, "over 120": 4}, "percent_of_heat_by_branch": {"1": 34, "2": 25, "3": 26, "4": 2, "5": 1, "6": 2, "7 to 24": 10}, "modes_that_carry_the_most_heat": [{"branch": 3, "at": "q = (1/5, 1/11, 0)", "equivalent_wavevectors": 4, "frequency_cm-1": 41, "speed_km_per_s": 4.9, "lifetime_ps": 280, "percent_of_heat": 3.0}, {"branch": 3, "at": "q = (0, 1/11, 0)", "equivalent_wavevectors": 2, "frequency_cm-1": 25, "speed_km_per_s": 4.7, "lifetime_ps": 480, "percent_of_heat": 2.7}, {"branch": 3, "at": "q = (1/5, 0, 0)", "equivalent_wavevectors": 2, "frequency_cm-1": 28, "speed_km_per_s": 4.7, "lifetime_ps": 450, "percent_of_heat": 2.6}, {"branch": 3, "at": "q = (1/55, 1/11, 1/11)", "equivalent_wavevectors": 4, "frequency_cm-1": 44, "speed_km_per_s": 5.2, "lifetime_ps": 200, "percent_of_heat": 2.4}, {"branch": 3, "at": "q = (2/11, 0, −1/11)", "equivalent_wavevectors": 2, "frequency_cm-1": 30, "speed_km_per_s": 5.0, "lifetime_ps": 340, "percent_of_heat": 2.3}, {"branch": 3, "at": "q = (2/11, 1/11, −1/11)", "equivalent_wavevectors": 4, "frequency_cm-1": 43, "speed_km_per_s": 5.2, "lifetime_ps": 140, "percent_of_heat": 1.7}, {"branch": 1, "at": "q = (1/55, 0, 1/11)", "equivalent_wavevectors": 2, "frequency_cm-1": 16, "speed_km_per_s": 2.8, "lifetime_ps": 750, "percent_of_heat": 1.6}, {"branch": 3, "at": "q = (1/55, 0, 1/11)", "equivalent_wavevectors": 2, "frequency_cm-1": 32, "speed_km_per_s": 5.0, "lifetime_ps": 230, "percent_of_heat": 1.6}], "heat_capacity_weighted_anharmonic_linewidth_percent_of_frequency": 0.63, "cubic_forces_at_classical_thermal_displacements_percent_of_harmonic": 17, "four_phonon_percent_of_heat_carrying_phonons_scattering": 10, "tunnelling_percent_of_conductivity": 0}, "measured": ["Measured on ZnSnP1.5As0.5 (alloy, I-42d): thermal conductivity 2.2 W/(m K) (300 K, flash thermal diffusivity)."], "structure": {"cell": {"a": 12.781, "b": 5.695, "c": 5.71, "beta": 116.55}, "sites": [["Zn", "4c", 0.1293, 0, 0.8695], ["Sn", "4c", 0.1256, 0.512, 0.379], ["As", "2a", 0, 0.229, 0], ["P", "2b", 0, 0.7797, 0.5], ["P", "4c", 0.2501, 0.2582, 0.7693]], "relaxed_in": "r²SCAN", "starting_structure": "a calculated one from the Open Quantum Materials Database"}, "ground_state": {"method": "r²SCAN", "program": "dft", "energy_above_hull_meV_per_atom": 3, "magnetic_order": "none"}, "notes_on_the_results": {"notes": ["The direction of the lowest principal value lies along b.", "The conductivity would be 11% higher without four-phonon scattering, and unchanged in the relaxation-time approximation.", "Our own correction for the longest sound waves, which phono3py's mesh samples poorly, gives 14% of the conductivity.", "A separate calculation of its harmonic spectrum, by frozen waves, found no imaginary mode at its own wavevectors.", "The remaining notes are on the crystal's structure and ground state.", "At its size, the gap in r²SCAN is typically 20 to 40% too narrow, by our tests, and can be under half the real one."]}, "run_times": {"this_property": ["Drawing of randomly displaced supercells: 2 s on 4 vCPUs (AMD EPYC).", "r²SCAN single point, 94 runs: from 6 s (32 atoms, 12 k-points) to 24 s (40 atoms, 12 k-points) on 16 vCPUs, summing to 14 min.", "r²SCAN single point, 88 runs: from 11 s (24 atoms, 9 k-points) to 23 s (24 atoms, 18 k-points) on 4 vCPUs (AMD EPYC), summing to 24 min.", "r²SCAN DFPT permittivity and Born charges with their ground state (8 atoms, 128 k-points, 9×9×9 k-mesh for the density and further k-points of its own for the field's response): 89 s on 16 vCPUs (AMD EPYC).", "phono3py and FourPhonon, phonon Boltzmann transport with three-phonon scattering and randomly sampled four-phonon processes, after a fit of force constants to given forces (8 atoms, 1,210 three-phonon q-points): 5.6 min on 16 vCPUs (AMD EPYC).", "Together these used 7.3 vCPU-hours."]}}